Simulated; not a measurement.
{"formula": "Sr5Mn3O12F", "space_group": "P6_3/m", "property": "orbital make-up of the electronic states", "method": {"name": "r²SCAN+U (U = 1.7 eV on Mn), with Löwdin's projections of the states", "program": "our DFT code", "known_error": "In our tests on eleven compounds of Cr to Ni, VASP's U, which acts on other orbitals than our DFT code's, gave the d states 1 to 9 points more of the valence edge, in one made the lowest empty state another band's, and moved the d states' centre up by up to 0.4 eV and the anion's p down by up to 0.6 in the five where those were compared, while another choice of orbitals often changes a share by 10 to 60% of itself."}, "notes": ["Our DFT code projects the states on free atoms' orbitals, made orthogonal by Löwdin's method, and our own script averages over energy, so counts and shares are approximate.", "A shell's centre is the mean energy of the middle 80% of its filled states, over all its element's atoms, and its marks are the means around their 10% and 90% points. Its count includes its share of the bonds, so a formally empty shell has one too.", "What a shell has below the lowest energy that is counted, as in the 2s bands of N, O and F, is left out, so its count can be short.", "Energies are from the valence-band top, and states are counted down to −12 eV. A shell may have gaps between its marks, so its centre is a mean and needn't be a level. Weight in a distant band can pull a mark far out, and the centre too.", "The U lowers the filled states of the shell that it acts on and raises the empty ones, so these figures depend on its size.", "The shares of the highest filled and the lowest empty state are means over any states that are degenerate with them. Those within 0.3 eV can differ, since a flatter band nearby can outweigh that state.", "The rest of the states lies in shells that aren't named, such as most elements' outer s, or in no orbital, as between the atoms. Most metals' empty p shells aren't projected on, so their neighbours' counts and shares take in part of that weight.", "The empty d shell of Sr is projected on for the shares, and not for the counts.", "The d shell of Sr is wide enough to take in part of the neighbours' states, so its weight in the filled states can be too high.", "The remaining notes are on the crystal's structure and ground state.", "In our tests on oxides, the gap in r²SCAN with a U missed measured ones by 0.5 eV on average, and was about as often too wide as too narrow.", "r²SCAN+U can choose the wrong magnetic order, or give one to a crystal that really has none."], "caution": "The crystal's structure or ground state is in some doubt; see the notes after the results.", "values": {"filled_shells": {"Mn 3d": {"electrons_per_atom": 4.8, "centre_eV": -4.38, "lower_mark_eV": -5.7, "upper_mark_eV": -0.9}, "O 2p": {"electrons_per_atom": 5.0, "centre_eV": -2.94, "lower_mark_eV": -4.8, "upper_mark_eV": -1.2}, "F 2p": {"electrons_per_atom": 5.8, "centre_eV": -3.61, "lower_mark_eV": -3.9, "upper_mark_eV": -3.2}}, "shares_within_0.3_eV_of_the_valence_band_top_percent": {"O 2p": 62, "Mn 3d": 33, "Sr 4d": 3, "the rest": 2}, "shares_within_0.3_eV_of_the_conduction_band_bottom_percent": {"Mn 3d": 50, "O 2p": 41, "Sr 4d": 3, "the rest": 6}, "shares_of_the_highest_filled_state_percent": {"O 2p": 64, "Mn 3d": 31, "Sr 4d": 2, "the rest": 2}, "shares_of_the_lowest_empty_state_percent": {"Mn 3d": 53, "O 2p": 36, "Sr 4d": 4, "the rest": 7}, "other_spins_edge_below_the_valence_band_top_eV": 1.2, "other_spins_edge_above_the_conduction_band_bottom_eV": 0.8, "top_and_bottom_have_opposite_spins": false}, "structure": {"cell": {"a": 9.925, "c": 7.433}, "sites": [["Sr", "4f", "1/3", "2/3", 0.0017], ["Sr", "6h", 0.2508, 0.011, 0.25], ["Mn", "6h", 0.0304, 0.6321, 0.25], ["O", "6h", 0.126, 0.5307, 0.25], ["O", "6h", 0.482, 0.3169, 0.25], ["O", "12i", 0.0934, 0.7506, 0.0695], ["F", "2a", 0, 0, 0.25]], "relaxed_in": "r²SCAN+U (U = 1.7 eV on Mn)", "starting_structure": "a guess, made by putting other elements into another crystal's structure, and relaxing or resizing it with learned potentials"}, "ground_state": {"method": "r²SCAN+U", "program": "our DFT code", "energy_above_hull_meV_per_atom": 4, "magnetic_order": "ferromagnetic", "kind_of_order_is_decided_in_this_method": false}, "notes_on_the_results": {"notes": ["The remaining notes are on the crystal's structure and ground state.", "The magnetic order is undecided, since the lowest states are too close to rank with confidence.", "The gap depends on the order: in r²SCAN+U and on the same k-points, another state, with opposed spins and no net moment, has a gap that is 0.07 eV wider.", "The electrons with a U may settle in several states, and this is the lowest that a search found in this cell."]}, "run_times": {"this_property": ["Our DFT code, r²SCAN+U single point with density of states, 2 runs (42 atoms, 36 k-points, 392-point k-mesh for the density of states, spin-polarised): 2.4 to 4.4 min each on 16 vCPUs (AMD EPYC).", "Of these, the runs added for the analysis of the shells (methods run: r²SCAN+U) used 38 vCPU-minutes.", "Of these, the runs added for the analysis of the band edges (methods run: r²SCAN+U) used 70 vCPU-minutes.", "A calculation may also rest on runs that weren't added for it."]}}